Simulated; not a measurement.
{"formula": "GdSeCl", "space_group": "Pmmn", "property": "electric field gradients and quadrupole couplings", "method": {"name": "r²SCAN+rVV10", "program": "dft", "known_error": "In our tests on 74 crystals, none a known magnet or with a U, 83 quadrupole couplings lay typically 10% from the measured ones, but small ones can be far off, and in four salts with nearly degenerate d orbitals Fe's Mössbauer splittings were mostly 1.6 to 3 times too large."}, "notes": ["The gradients are for atoms at rest. Vzz is the tensor's principal value of largest size. A coupling is the size of eQVzz/h, for the isotope's tabulated quadrupole moment Q (Stone, IAEA, INDC(NDS)-0833, 2021).", "Spin–orbit coupling is left out, which can move the gradients at and beside Gd. In our tests it moved some heavy elements' by next to nothing, and Bi's in Bi₂Se₃ by over half.", "The gradient at Gd is less sure than the known error says: in our tests on three metals, Gd's was 0.4 to 1.6 times the measured one.", "The gradients are those of the magnetic state, whose order, uneven filling of the orbitals or slight distortion can give a site a gradient or an asymmetry that the structure's symmetry forbids. Where it makes a site's atoms differ, the largest is given. An NQR line leaves out the hyperfine field of that order, which would split it.", "The remaining notes are on the crystal's structure and ground state.", "The gap in r²SCAN+rVV10 is typically 20 to 30% too narrow, by our tests.", "r²SCAN+rVV10 can choose the wrong magnetic order, or give one to a crystal that really has none."], "caution": "Some of these results are doubtful; see the notes after them.", "values": {"sites": {"Gd": {"Vzz_1e21_V_per_m2": -5.24, "asymmetry": 0.07, "isotope": "155Gd", "quadrupole_coupling_size_MHz": 161, "highest_NQR_line_MHz": 80.6}, "Se": {"Vzz_1e21_V_per_m2": 1.9, "asymmetry": 0.86}, "Cl": {"Vzz_1e21_V_per_m2": -3.33, "asymmetry": 0.68, "Vzz_axis": "along b", "isotope": "35Cl", "quadrupole_coupling_size_MHz": 6.58, "highest_NQR_line_MHz": 3.54}}}, "structure": {"origin_choice": 2, "cell": {"a": 4.112, "b": 5.642, "c": 7.548}, "sites": [["Gd", "2a", 0.25, 0.25, 0.1623], ["Se", "2b", 0.25, 0.75, 0.1079], ["Cl", "2b", 0.25, 0.75, 0.607]], "relaxed_in": "r²SCAN+rVV10", "starting_structure": "a calculated one, made by putting other elements into a structure from the Materials Project or the Crystallography Open Database and relaxing it with the learned potential PET-OMat"}, "ground_state": {"method": "r²SCAN+rVV10", "program": "dft", "energy_above_hull_meV_per_atom": 40, "magnetic_order": "antiferromagnetic"}, "notes_on_the_results": {"notes": ["By Löwdin's projections, Cl's p orbital along the axis of Vzz holds 1.86 electrons, and the two across it 1.79 each on average. These counts move charge from anions to cations, so they compare only between sites with like neighbours, and to about 0.03 electron. In our tests an imbalance of under 0.2 electron followed the gradient poorly.", "Where the asymmetry is near 1, Vzz's sign and axis say little.", "The remaining notes are on the crystal's structure and ground state.", "Another structure of this formula, one built by analogy with a form of LaSeCl, in space group Pnma, lies 19 meV per atom below the crystal."]}, "run_times": {"this_property": ["r²SCAN+rVV10 single point with electric field gradients (12 atoms, 128 k-points, spin-polarised): 22 s on 16 vCPUs (AMD EPYC).", "r²SCAN+rVV10 single point (12 atoms, 128 k-points, spin-polarised): 62 s on 16 vCPUs (Intel Xeon).", "Together these used 22 vCPU-minutes."]}}